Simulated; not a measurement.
{"step": "CH3NHCH2* → CH3NHCH* + H*", "face": "Co(0001)", "about": "Part of a network of reactions for the thermal atomic layer deposition of Co on itself. The slab was cut from the crystal at rev-vdW-DF2's lattice (a = 2.478, c = 4.003 Å), and is 6.0 Å thick, with its lowest 50% of atoms held. It's a magnet in rev-vdW-DF2, with up to 1.7 μB on an atom, and the learned potentials that proposed its structures take no spin. In rev-vdW-DF2's tests of this slab with Cl, CO and an adatom, a finer k-mesh than the energies' moved an energy of adsorption by up to 0.02 eV (1.2%), a wider cell (where the site was the same) by 0.01 eV (0.7%), and more held layers by 0.02 eV (0.9%), where the percentages are of those energies' mean size. r²SCAN+rVV10 makes the clean slab a stronger magnet than rev-vdW-DF2 does (1.80 μB an atom against 1.67), and can stand apart on it: counted from CH₄ and H₂, it puts a C atom 0.67 eV higher, against at most 0.13 on the pure metals without spin.", "method": "Plane-wave PAW DFT in our DFT code. rev-vdW-DF2 made the structures and vibrations, from starts that learned potentials proposed, and r²SCAN+rVV10, optB88-vdW and RPBE are single points on those structures. optB88-vdW is close kin to rev-vdW-DF2, so their agreement shows little, and RPBE has no dispersion, so it binds large fragments too weakly. A star marks what is adsorbed. Each fragment is alone in its cell on a clean face, where a film that grows is crowded and rough. Energies are electronic, with no zero-point energy unless they say so. The slab is Co64, with its lowest 32 atoms held, in a cell of 0.85 nm² by 22.5 Å, with a dipole correction. Its k-mesh is 2×2 shifted for structures and 3×3 shifted for energies, which are extrapolated from a Gaussian smearing of 0.2 eV. Each energy had a search for lower electronic states. rev-vdW-DF2's also tested for a magnet, and the other methods have spin only where it found one. Wavenumbers are with the slab held still, so by the reduced mass the stretch of a bond to one of its atoms is too low, by up to about half where that atom is much the lighter. Reactants and products are each at their lowest found, and apart, from runs that aren't among those timed here. Atoms count as bonded within 1.22 times the sum of their covalent radii plus 0.1 Å, and hollows of different stacking aren't told apart.", "search": "The learned potential PET-MAD began 18 scans and 40 guesses with the bonds half made, and refined the lowest, which it also tried at 24 other places. Another learned potential climbed from 32 copies of the lowest tops. DFT tried 4 of the lowest paths, and a lower one may exist. Moves between sites and conformers are taken to be faster than the step. One calculator jumped between all these structures, which is the likely cause of any warning on its trajectory's energy.", "known_errors": ["Against 15 barriers of small molecules on Ru, Rh, Ir and NiAl, derived from measurements (three are those of functionals that match molecular beams, one of them RPBE), the mean absolute error was 0.41 eV (46% of the mean size) in rev-vdW-DF2, 0.50 (55%) in r²SCAN+rVV10, 0.35 (39%) in optB88-vdW and 0.16 (18%) in RPBE. On average rev-vdW-DF2 put the 7 from the gas 0.56 eV (77%) too low, the 5 splittings on the surface 0.29 eV (31%) too low and the 3 recombinations 0.28 eV (22%) too high. In rev-vdW-DF2, 29 differences between them of over 0.2 eV (0.87 on average) were 58% off, and 86% had the right sign. So rev-vdW-DF2 missed our pass mark (0.2 eV and 25%, with differences under 50% off and 85% right in sign). RPBE met it. Trends between faces are barely tested. No measured case had a halogen, a precursor or a large ligand, or was on Mo or a silicide.", "A random 162 steps were searched again on PET-MAD alone, about three times as hard and from another seed. In rev-vdW-DF2 its top was over 0.1 eV lower (about 14% of a typical barrier) in 24, and that much higher in 11. Only 10 of the lower ones were converged saddles that lead to the products, and those were at most 0.5 eV lower.", "As a test of the program alone, VASP made r²SCAN+rVV10 single points on the same structures for 1099 steps of smaller fragments without spin. Its barriers differed from our DFT code's by a mean 0.004 eV (0.6% of their mean size), and by at most 0.03."], "outcome": "The top is a saddle that was converged on DFT's forces, with a negative curvature along its mode. DFT relaxations from its two sides gave the structures before and after it. Those could stop at 0.05 eV/Å, so either may be a shelf and no true minimum.", "top_above_the_reactants_eV": {"rev-vdW-DF2": 0.48, "r²SCAN+rVV10": 0.61, "optB88-vdW": 0.56, "RPBE": 0.58, "range": "0.13 eV, 23% of their mean size (0.13 eV without RPBE)"}, "reaction_energy_eV": {"rev-vdW-DF2": -0.09, "r²SCAN+rVV10": -0.06, "optB88-vdW": -0.03, "RPBE": -0.01, "range": "0.08 eV, of values near zero (0.06 eV without RPBE)", "signs": "too near zero to tell"}, "rates": {"about": "By transition-state theory, at kT/h over the highest in free energy of the top and the two sides, with no tunnelling, diffusion or count of equivalent paths. Where two fragments meet, a constant is per site, and is to be multiplied by both coverages. The adsorbate's atoms vibrate harmonically on a rigid slab, with imaginary modes and those under 50 cm⁻¹ raised to that, which understates the entropy of what is loosely bound.", "°C": [200, 300, 400], "forward": {"rev-vdW-DF2_zero_point_change_to_the_top_eV": -0.15, "rev-vdW-DF2_prefactor_over_the_top_at_300_°C_per_s": "6.6e+12", "log10_rate_constant_per_s": {"rev-vdW-DF2": [9.2, 9.9, 10.4], "r²SCAN+rVV10": [7.8, 8.8, 9.4], "optB88-vdW": [8.4, 9.2, 9.8], "RPBE": [8.1, 9.0, 9.6], "range": [1.4, 1.1, 1.0], "range_without_RPBE": [1.4, 1.1, 1.0]}}, "backward": {"rev-vdW-DF2_zero_point_change_to_the_top_eV": -0.02, "rev-vdW-DF2_prefactor_over_the_top_at_300_°C_per_s": "1.2e+13", "log10_rate_constant_per_s": {"rev-vdW-DF2": [7.1, 8.2, 9.0], "r²SCAN+rVV10": [6.1, 7.4, 8.3], "optB88-vdW": [7.0, 8.2, 8.9], "RPBE": [6.9, 8.1, 8.9], "range": [1.0, 0.8, 0.7], "range_without_RPBE": [1.0, 0.8, 0.7]}}}, "in_rev-vdW-DF2": {"apart": {"CH3NHCH2*": "C to 3 Co; N to 1 Co", "CH3NHCH*": "C to 3 Co; N to 1 Co", "H*": "H to 3 Co"}, "along_the_path": {"before": {"eV_against_the_top_on_the_structures_mesh": -0.46, "parting_C1–H3_Å": 1.12, "bonded": "C to 3 Co; N to 1 Co"}, "top": {"eV_against_the_top_on_the_structures_mesh": 0.0, "parting_C1–H3_Å": 1.62, "bonded": "C to 3 Co; H to 1 Co; N to 1 Co"}, "after": {"eV_against_the_top_on_the_structures_mesh": -0.58, "parting_C1–H3_Å": 2.85, "bonded": "C to 3 Co; H to 3 Co; N to 1 Co"}}, "at_the_top": {"bonds_to_the_slab_Å": {"C1–Co(s)": [1.88, 2.05, 2.06], "H3–Co(s)": [1.53], "N4–Co(s)": [2.03]}, "own_bonds_Å": {"C1–H2": 1.13, "C1–N4": 1.43, "N4–H5": 1.02, "N4–C6": 1.47, "C6–H7": 1.1, "C6–H8": 1.1, "C6–H9": 1.1}, "bader_charge_e": -0.29, "bader_charges_e": {"C1": -0.04, "H2": 0.04, "H3": -0.07, "N4": -1.01, "H5": 0.39, "C6": 0.31, "H7": 0.04, "H8": 0.04, "H9": 0.01}, "work_function_eV": {"clean": 5.21, "with_it": 3.95}, "d_band_centre_of_the_bonded_atoms_when_clean_eV": -1.39, "moment_of_the_cell_μB": {"clean": 106.89, "with_it": 105.05}, "largest_move_of_a_slab_atom_Å": 0.13, "wavenumbers_cm-1": "808i 89 122 179 220 261 321 326 409 541 725 816 939 1069 1100 1120 1206 1374 1396 1433 1441 1793 2656 2929 3008 3038 3352", "structure_Å": "C1 0.00 0.00 1.43; H2 0.15 0.99 1.95; H3 1.46 -0.69 1.60; N4 -0.99 -0.78 2.11; H5 -0.69 -1.74 2.32; C6 -1.80 -0.17 3.17; H7 -2.16 0.81 2.82; H8 -2.67 -0.81 3.36; H9 -1.22 -0.05 4.09; Co(s) -0.16 1.49 0.02; Co(s) 1.14 -0.71 0.11; Co(s) -1.42 -0.69 0.12"}}, "run_times": ["a search for a fragment's poses with the learned potential PET-MAD (73 atoms): 333 s on 16 vCPUs (AMD EPYC).", "a search for a step's saddles with the learned potential PET-MAD (73 atoms): 700 s on 16 vCPUs (Intel Xeon).", "rev-vdW-DF2 search for a saddle and its ends in our DFT code, with the learned potential PET-MAD choosing the steps, 2 runs (73 atoms): 491 to 997 s each on 16 vCPUs (AMD EPYC).", "rev-vdW-DF2 relaxation of a slab in our DFT code (64 atoms): 82 s on 16 vCPUs (Intel Xeon).", "rev-vdW-DF2 single point on a slab in our DFT code, with a search for lower electronic states, 3 runs (64 to 73 atoms): 138 to 294 s each on 16 vCPUs (Intel Xeon).", "r²SCAN+rVV10 single point on a slab in our DFT code, with a search for lower electronic states, 2 runs (64 to 73 atoms): 241 to 288 s each on 16 vCPUs (AMD EPYC).", "optB88-vdW single point on a slab in our DFT code, with a search for lower electronic states, 2 runs (64 to 73 atoms): 277 to 549 s each on 16 vCPUs (Intel Xeon).", "RPBE single point on a slab in our DFT code, with a search for lower electronic states, 2 runs (64 to 73 atoms): 124 to 167 s each on 16 vCPUs (AMD EPYC).", "searches for saddles and their ends with a learned potential, and not DFT (73 atoms): 11 s on one shared H100.", "rev-vdW-DF2 force constants of an adsorbate by finite differences in our DFT code, 2 runs (73 atoms): 1,015 to 1,364 s each on 16 vCPUs (Intel Xeon)."]}